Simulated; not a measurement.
{"formula": "Cd2OS", "space_group": "Pnma", "property": "refractive index and optical absorption", "method": {"name": "r²SCAN by independent particles, moved to HSE06's gap, without excitons, local fields, phonons or spin–orbit coupling", "program": "dft", "known_error": "In our tests on 54 crystals with direct gaps over 1.2 eV, it missed the refractive index measured below the gap by 3% on average, while Abbe numbers were about a quarter too high, and absorption near the edge was often only half the measured."}, "notes": ["The onsets share the error of HSE06's gap. In our tests on 150 semiconductors to which it gave 1 to 4 eV, HSE06 missed the measured gap by 0.3 eV on average, and was up to about 1 eV too narrow in ionic ones.", "The remaining notes are on the crystal's structure and ground state.", "The gap of an oxide of Zn, Cd, In or tetravalent Sn in r²SCAN is often half the real one."], "caution": "Some of these results are doubtful; see the notes after them.", "structure": {"cell": {"a": 5.915, "b": 3.706, "c": 13.819}, "sites": [["Cd", "4c", 0.1517, 0.25, 0.1844], ["Cd", "4c", 0.2916, 0.25, 0.9168], ["O", "4c", 0.2802, 0.25, 0.3292], ["S", "4c", 0.2343, 0.25, 0.5678]], "relaxed_in": "r²SCAN", "starting_structure": "a calculated one from the Open Quantum Materials Database"}, "values": {"refractive_index_at_long_wavelengths": 2.42, "electronic_permittivity": 5.86, "refractive_index_at_589_nm": 2.59, "refractive_index_at_589_nm_by_polarisation": {"along a": 2.56, "along b": 2.5, "along c": 2.72}, "birefringence_at_long_wavelengths": 0.07, "birefringence_at_589_nm": 0.221, "abbe_number": null, "onset_of_direct_absorption_at_1_per_μm_eV": 1.42, "onset_above_band_gap_eV": 0.28, "onset_of_direct_absorption_at_10_per_μm_eV": 2.95, "direct_absorption_at_589_nm_per_μm": 5.6, "efficiency_of_an_ideal_solar_cell_0.5_μm_thick_by_direct_absorption_percent": 24.2}, "ground_state": {"method": "r²SCAN", "program": "dft", "energy_above_hull_meV_per_atom": 101, "magnetic_order": "none"}, "notes_on_the_results": {"notes": ["Every transition is moved up by 0.62 eV, which makes the least direct gap 1.17 eV, as in HSE06. The band gap in HSE06 is 1.14 eV, and without phonons nothing is absorbed between the two.", "The transition across r²SCAN's least direct gap, at Γ, is forbidden or nearly so: its Kane energy 2|p|²/m is under 0.01 eV. The first transition at that point whose mean Kane energy is 1 eV or more lies 0.15 eV higher.", "Some polarisation reaches 1 per μm at 1.32 eV, and at 1.78 eV all of them do, a spread of 0.46 eV. By axis, it is first reached at 1.64 eV along a, 1.32 eV along b and 1.78 eV along c.", "Up to 8 eV, the mean ε₂, smoothed by 0.1 eV, has a peak of 6.5 at 5.2 eV.", "Light of 589 nm lies above the direct gap, so the index there is the real part of a complex one, which we haven't tested and which can change fast with the wavelength. The mean index doesn't rise from 656 nm to 486, where it is 2.62 and 2.56, so it has no Abbe number.", "Sunlight (AM1.5G) offers 42.9 mA/cm² above the band gap of 1.14 eV, of which a film 500 nm thick on a mirror, with no reflection at its front, absorbs 31.4. With only the radiative loss of a perfect absorber with that gap, a film's efficiency would be 24.2%. That is as uncertain as the absorption near the edge.", "The shift exceeds the gap that it corrects, so the strength of the absorption near the edge is uncertain.", "The remaining notes are on the crystal's structure and ground state.", "Another structure of this formula, one from Alexandria in space group I-42d, lies 29 meV per atom below the crystal."]}, "run_times": {"this_property": ["HSE06 single point with band energies (16 atoms, 64 k-points, bands at 1 k-point): 63 s on 16 vCPUs (Intel Xeon).", "r²SCAN single point with independent-particle optics (16 atoms, 112 k-points, 56-point k-mesh for the optics, 164 bands, k·p interpolation between the k-points): 77 s on 4 vCPUs (AMD EPYC).", "r²SCAN single point with independent-particle optics (16 atoms, 112 k-points, 1 k-point for the optics, 23 empty bands): 20 s on 4 vCPUs (AMD EPYC).", "Together these used 23 vCPU-minutes."]}}